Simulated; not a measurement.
{"molecule": "MnI", "what": "How manganese monoiodide ionises, takes up an electron and breaks into ions, in the gas", "formula": "IMn", "about": "Each species is calculated as one molecule in vacuum, in its lowest form found. Molecules are chosen to fill series, and some have never been made.", "series": ["The ions of MI, in the gas", "The ions of MnX, in the gas", "The ions of MnIₙ, in the gas", "The ions of MnI(CO)ₙ, in the gas", "Ions by the loss of I from MI, in the gas", "Ions by the loss of X from MnX, in the gas", "Ions by the loss of I from MnIₙ, in the gas", "Ions by the loss of I from MnI(CO)ₙ, in the gas"], "method": {"program": "PySCF 2.15.1, with density fitting. Our own code converges most of its orbitals, by direct minimisation, moves the atoms, and does some of its sums in a faster order.", "structures": "Relaxed in ωB97X-D3(BJ) and def2-TZVP (def2-SVP on C and H past 12 atoms), with core potentials beyond Kr, and with diffuse s and p functions for an anion. Differences of its forces gave the harmonic vibrations. Hirshfeld's charges and spins rest on spherical, spin-restricted Hartree–Fock atoms in their ground configurations, with fractional fillings.", "search": "A neutral's shapes, conformers and spins were searched with the learned potential OrbMol-v2, and then with DFT. Each ion was relaxed in its likely spins, first in def2-SVP, from the neutral's structure, from forms that the potential proposed and, with up to 8 atoms, from stretched and bent ones. It's the lowest form that any start reached, even if its bonds changed. Other isomers weren't searched for, and may lie lower.", "energies": "Differences of single points on those structures, with all electrons and scalar relativity (X2C), in x2c-TZVPPall with diffuse s, p and d functions (on H, x2c-TZVPall with a diffuse s). Each electronic state is the lowest found in ωB97X-D3(BJ), and the other methods start from it. Open shells are unrestricted, and so is a singlet where that was found to lower it. The main method is ωB97M-V, whose VV10 term is added after convergence, and B2GP-PLYP is a double hybrid. Each species has the spin that is lowest in ωB97M-V, unless all three other functionals put another lower. PBE0, and r²SCAN more so, tend to spread a hole or an extra electron too widely, which makes such ions too stable. An anion counts only if it holds its electron, in ωB97M-V and at its own structure, since the energy of one that doesn't depends on the basis.", "CCSD(T)": "On BHandHLYP's determinant of the same state, in x2c-QZVPPall with diffuse s to f functions (on H, x2c-TZVPPall with diffuse s and p). The empty orbitals are cut to the natural ones with fillings over about 10⁻⁴, and MP2 adds the rest. The valence is correlated, with the outer core of groups 1 to 12 and the filled d shell of groups 13 and 14. It isn't extrapolated to a complete basis.", "shared_terms": "Every method's value includes the same spin–orbit shift, from two-component X2C with Boettger's screening, in a split-valence basis, with 30% exact and 70% non-collinear Slater exchange, whose spin part is scaled where a transition metal's spin would otherwise change. In tests that scaling itself lowered a state by up to 0.14 eV (2% of an ionisation energy), and which states had it isn't recorded. The shift can also miss much of a degenerate level's lowering, which matters most in small radicals of heavy metals. Adiabatic values and thresholds are for 0 K, with the same unscaled zero-point energies. Vertical ones have none. An affinity is positive where the anion lies below the neutral.", "neutrals_whose_search_was_refined_in_PBE0-D3(BJ)_in_dft": ["MnI"]}, "checks_against_measurements": ["On 24 measured vertical ionisation energies of transition metals' compounds (d⁰ and d¹⁰ halides and oxides, metallocenes and two carbonyls), ωB97M-V is off by a mean of 0.22 eV (2.3%), which passes the limit of 5% that was set beforehand, as do its trends. It had no case like this one, so this counts as unchecked.", "On 23 measured adiabatic ionisation energies of transition metals' compounds (small oxides, carbonyls, Cp compounds and three monofluorides), ωB97M-V is off by a mean of 0.22 eV (2.9%), which passes the limit of 5% that was set beforehand, as do its trends. It had no case like this one, so this counts as unchecked.", "On 36 measured adiabatic electron affinities of transition metals' compounds (mostly oxides and carbonyls, with only two halides), ωB97M-V is off by a mean of 0.20 eV (9.8%), which passes the limit of 12% that was set beforehand, as do its trends. It had no case like this one, so this counts as unchecked.", "On 14 measured vertical detachment energies (two thirds of them of metal halides' closed-shell anions), ωB97M-V is off by a mean of 0.13 eV (2.7%), but that is too few to judge. It gave no value for 1 more. Its mean signed error is -2.0%, and its largest is 0.22 eV. Its differences between related molecules are 17% off, and 5 of the 5 that are clearly not zero have the right sign. The other methods' mean errors are PBE0-D3(BJ) 11.1% on 14, r²SCAN-D4 15.0% on 14, B2GP-PLYP-D3(BJ) 5.4% on 14, CCSD(T) 1.2% on 14.", "On 16 measured thresholds of dissociative ionisation (of halomethanes, three hydrides and three carbonyls), ωB97M-V is off by a mean of 0.25 eV (2.1%), which passes the limit of 3% that was set beforehand, as do its trends. It had no case like this one, so this counts as unchecked.", "Vertical affinities and the other thresholds have no check of their own."], "check_of_the_search": "120 of these molecules, of up to 25 atoms, were drawn at random and calculated again from other starts, with twice the search. Of 63 main-group ones, 59 kept their ionisation energies and adiabatic affinity within 0.05 eV (about 0.5% of an ionisation energy), and in 1 a value changed by over 0.2 eV or only one search found the ion. Of 57 with a transition metal, 54 kept their ionisation energies and adiabatic affinity within 0.05 eV (about 0.5% of an ionisation energy), and in none a value changed by over 0.2 eV or only one search found the ion.", "check_in_a_second_code": "Psi4 1.11 repeated ωB97M-V's single points for 56 small molecules drawn at random, from its own first guess and with no search for the electronic state. Of 99 adiabatic ionisation energies and affinities, 88 agree within 0.02 eV (about 0.2% of an ionisation energy, or 1% of an affinity), and 9 differ by over 0.1 eV. In 8 of those Psi4's total energies are the higher, as they would be if it stopped in a higher state. The median difference is 0.3 meV. ", "doubts": ["ωB97X-D3(BJ)'s bonds from iodine to heavy atoms are often 1 to 2% shorter than PBE0-D3(BJ)'s, and probably too short and stiff. We estimate that this lowers every method's vertical affinity and detachment energy by about 0.05 eV for each iodine, and by up to 0.3 eV (10 to 17%) in SnI4.", "Some of these results are doubtful; see the notes after them."], "ionisation": {"vertical_ionisation_energy": {"eV": {"ωB97M-V": 7.57, "PBE0-D3(BJ)": 7.63, "r²SCAN-D4": 7.7, "B2GP-PLYP-D3(BJ)": 7.59, "CCSD(T)": 7.66}, "agreement": "They agree on its sign, and span 0.13 eV (2% of ωB97M-V's).", "of_which_eV": {"spin–orbit": -0.06}}, "adiabatic_ionisation_energy": {"eV": {"ωB97M-V": 7.5, "PBE0-D3(BJ)": 7.56, "r²SCAN-D4": 7.61, "B2GP-PLYP-D3(BJ)": 7.55, "CCSD(T)": 7.62}, "agreement": "They agree on its sign, and span 0.12 eV (2% of ωB97M-V's).", "of_which_eV": {"zero-point": 0.0, "spin–orbit": -0.03}}, "the_ion's_relaxation_from_the_neutral's_structure_in_ωB97M-V_eV": -0.1, "the_orbital_that_is_emptied_in_ωB97M-V": {"percent_on": {"Mn 4s": 63, "I 5p": 23, "beyond the free atoms' filled and partly filled shells": 11}, "rms_radius_Å": 2.1, "without_that_electron_it_is_a": "sextet"}}, "attachment": {"vertical_electron_affinity": {"eV": {"ωB97M-V": 1.58, "PBE0-D3(BJ)": 1.24, "r²SCAN-D4": 1.17, "B2GP-PLYP-D3(BJ)": 1.35, "CCSD(T)": 1.44}, "agreement": "They agree on its sign, and span 0.41 eV (26% of ωB97M-V's).", "of_which_eV": {"spin–orbit": -0.01}}, "adiabatic_electron_affinity": {"eV": {"ωB97M-V": 1.73, "PBE0-D3(BJ)": 1.37, "r²SCAN-D4": 1.24, "B2GP-PLYP-D3(BJ)": 1.55, "CCSD(T)": 1.6}, "agreement": "They agree on its sign, and span 0.49 eV (28% of ωB97M-V's).", "of_which_eV": {"zero-point": 0.01, "spin–orbit": -0.01}}, "anion's_vertical_detachment_energy": {"eV": {"ωB97M-V": 1.94, "PBE0-D3(BJ)": 1.58, "r²SCAN-D4": 1.47, "B2GP-PLYP-D3(BJ)": 1.72, "CCSD(T)": 1.8}, "agreement": "They agree on its sign, and span 0.47 eV (24% of ωB97M-V's).", "of_which_eV": {"spin–orbit": -0.01}}, "the_ion's_relaxation_from_the_neutral's_structure_in_ωB97M-V_eV": -0.14, "the_extra_electron's_orbital_in_the_relaxed_anion_in_ωB97M-V": {"percent_on": {"Mn 4s": 77, "I 5p": 10, "Mn 3d": 6, "beyond the free atoms' filled and partly filled shells": 6}, "rms_radius_Å": 2.3, "without_that_electron_it_is_a": "septet"}}, "breaking": {"a_threshold_is": "The least energy that an electron has to bring, for two parts at rest in their lowest forms. An ion can appear later than that, since no barrier or rate of breaking is calculated, and attachment happens only at the molecule's resonances, which aren't calculated either. A negative threshold means that the step gives out energy. To break a bond into neutrals or an ion pair, an electron usually has to excite the molecule first, which can take several eV more than the energy given. Only the breaks that are listed were calculated, and another, such as one within a ligand or the loss of H2 or HX, may need less.", "breaks": [{"parts": [{"species": "Mn", "name": "manganese atom", "spins": {"Mn": "sextet", "Mn⁺": "septet"}, "in_ωB97M-V_eV": {"adiabatic ionisation energy": 7.56}, "notes": ["The lowest form found of Mn⁻ doesn't hold its electron in ωB97M-V."]}, {"species": "I", "name": "iodine atom", "spins": {"I": "doublet", "I⁺": "triplet", "I⁻": "singlet"}, "in_ωB97M-V_eV": {"adiabatic ionisation energy": 10.32, "adiabatic electron affinity": 2.92}}], "thresholds": [{"bond dissociation energy at 0 K": "MnI → Mn + I", "eV": {"ωB97M-V": 1.97, "PBE0-D3(BJ)": 2.52, "r²SCAN-D4": 2.81, "B2GP-PLYP-D3(BJ)": 2.19, "CCSD(T)": 2.15}, "agreement": "They agree on its sign, and span 0.84 eV (43% of ωB97M-V's).", "of_which_eV": {"zero-point": -0.02, "spin–orbit": -0.29}}, {"dissociative ionisation": "e⁻ + MnI → Mn⁺ + I + 2 e⁻", "eV": {"ωB97M-V": 9.53, "PBE0-D3(BJ)": 9.65, "r²SCAN-D4": 9.77, "B2GP-PLYP-D3(BJ)": 9.55, "CCSD(T)": 9.55}, "agreement": "They agree on its sign, and span 0.24 eV (3% of ωB97M-V's).", "of_which_eV": {"zero-point": -0.02, "spin–orbit": -0.29}, "dissociation_energy_of_MnI⁺_into_these_in_ωB97M-V_eV": 2.03}, {"dissociative ionisation": "e⁻ + MnI → Mn + I⁺ + 2 e⁻", "eV": {"ωB97M-V": 12.29, "PBE0-D3(BJ)": 12.88, "r²SCAN-D4": 13.19, "B2GP-PLYP-D3(BJ)": 12.45, "CCSD(T)": 12.41}, "agreement": "They agree on its sign, and span 0.90 eV (7% of ωB97M-V's).", "of_which_eV": {"zero-point": -0.02, "spin–orbit": -0.5}, "dissociation_energy_of_MnI⁺_into_these_in_ωB97M-V_eV": 4.79}, {"dissociative attachment": "e⁻ + MnI → Mn + I⁻", "eV": {"ωB97M-V": -0.96, "PBE0-D3(BJ)": -0.45, "r²SCAN-D4": -0.2, "B2GP-PLYP-D3(BJ)": -0.73, "CCSD(T)": -0.79}, "agreement": "They agree on its sign, and span 0.76 eV (79% of ωB97M-V's).", "of_which_eV": {"zero-point": -0.02, "spin–orbit": 0.02}, "dissociation_energy_of_MnI⁻_into_these_in_ωB97M-V_eV": 0.77}, {"ion pair": "e⁻ + MnI → Mn⁺ + I⁻ + e⁻", "eV": {"ωB97M-V": 6.6, "PBE0-D3(BJ)": 6.68, "r²SCAN-D4": 6.76, "B2GP-PLYP-D3(BJ)": 6.64, "CCSD(T)": 6.61}, "agreement": "They agree on its sign, and span 0.16 eV (2% of ωB97M-V's).", "of_which_eV": {"zero-point": -0.02, "spin–orbit": 0.02}}]}], "notes": ["In ωB97M-V the lowest dissociative ionisation here is e⁻ + MnI → Mn⁺ + I + 2 e⁻, at 9.53 eV. It's the lowest in the other methods too."]}, "structures": [{"species": "MnI", "spin": "septet", "⟨S²⟩_in_ωB97M-V": 12.0, "spins_relaxed": ["quintet", "septet"], "electronic_energies_of_other_low_spins_over_this_one_eV": {"quintet": {"ωB97M-V": 0.22, "PBE0-D3(BJ)": 0.66, "r²SCAN-D4": 0.81, "B2GP-PLYP-D3(BJ)": 0.53, "note": "This is a mixture of spins (⟨S²⟩ is 6.76 in ωB97M-V), so the pure quintet's gap may differ much."}}, "in_ωB97X-D3(BJ)": {"parts": [{"part": "Mn", "count": 1, "Hirshfeld_charge_e": 0.3, "Hirshfeld_spin": 5.79}, {"part": "I", "count": 1, "distances_Å": {"Mn–I": 2.573}, "Hirshfeld_charge_e": -0.3, "Hirshfeld_spin": 0.21}], "zero_point_energy_eV": 0.015, "harmonic_wavenumbers_cm⁻¹": "247", "atoms_Å": "Mn 0.000 0.000 0.000; I -1.485 -2.088 -0.237"}}, {"species": "MnI⁺", "spin": "sextet", "⟨S²⟩_in_ωB97M-V": 8.76, "spins_relaxed": ["doublet", "quartet", "sextet", "octet"], "starts_relaxed": {"by DFT": 7}, "in_ωB97X-D3(BJ)": {"parts": [{"part": "Mn", "count": 1, "Hirshfeld_charge_e": 0.93, "Hirshfeld_spin": 4.8}, {"part": "I", "count": 1, "distances_Å": {"Mn–I": 2.415}, "Hirshfeld_charge_e": 0.07, "Hirshfeld_spin": 0.2}], "zero_point_energy_eV": 0.02, "harmonic_wavenumbers_cm⁻¹": "317", "atoms_Å": "Mn 0.000 0.000 0.000; I -1.449 -1.926 -0.156"}}, {"species": "MnI⁻", "spin": "sextet", "⟨S²⟩_in_ωB97M-V": 8.77, "spins_relaxed": ["doublet", "quartet", "sextet", "octet"], "starts_relaxed": {"by DFT": 7}, "in_ωB97X-D3(BJ)": {"parts": [{"part": "Mn", "count": 1, "Hirshfeld_charge_e": -0.41, "Hirshfeld_spin": 4.94}, {"part": "I", "count": 1, "distances_Å": {"Mn–I": 2.879}, "Hirshfeld_charge_e": -0.59, "Hirshfeld_spin": 0.06}], "zero_point_energy_eV": 0.004, "harmonic_wavenumbers_cm⁻¹": "66", "atoms_Å": "Mn 0.000 0.000 0.000; I -1.728 -2.296 -0.186"}}], "notes_on_the_results": {"doubts": ["The spin–orbit shift, which is only rough for a transition metal's ions, is 0.50 eV for e⁻ + MnI → Mn + I⁺ + 2 e⁻ (and over 0.1 eV for 2 more thresholds)."]}, "run_times": ["ωB97X-D3(BJ) relaxations of a neutral species, with its vibrations, and its single points in four functionals and with spin–orbit coupling, and its ions at that structure, its Hartree–Fock orbitals and its dipole in small fields, in PySCF, 3 runs (1 to 2 atoms): 43 to 301 s each on 4 vCPUs (AMD EPYC).", "CCSD(T) in a quadruple-zeta basis, in PySCF, 3 runs (2 atoms): 79 to 206 s each on 8 vCPUs (AMD EPYC).", "ωB97X-D3(BJ) relaxations of a cation, with its vibrations, and its single points in four functionals and with spin–orbit coupling, in PySCF, 3 runs (1 to 2 atoms): 61 to 115 s each on 4 vCPUs (AMD EPYC).", "ωB97X-D3(BJ) relaxations of an anion, with its vibrations, and its single points in four functionals and with spin–orbit coupling, in PySCF, 2 runs (1 to 2 atoms): 39 to 319 s each on 4 vCPUs (AMD EPYC).", "CCSD(T) in a quadruple-zeta basis, in PySCF, 5 runs (1 atoms): 11 to 45 s each on 4 vCPUs (AMD EPYC).", "ωB97X-D3(BJ) relaxations of an anion, in PySCF (1 atoms): 44 s on 4 vCPUs (AMD EPYC)."]}